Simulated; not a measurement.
{"formula": "Ca4Ti3SnSi4O20", "space_group": "P-1", "property": "refractive index and optical absorption", "method": {"name": "r²SCAN by independent particles, moved to HSE06's gap, without excitons, local fields, phonons or spin–orbit coupling", "program": "dft", "known_error": "In our tests on 54 crystals with direct gaps over 1.2 eV, it missed the refractive index measured below the gap by 3% on average, while Abbe numbers were about a quarter too high, and absorption near the edge was often only half the measured."}, "notes": ["But for a few atoms, the crystal's cell is nearly 2 copies of a smaller one. The smaller cell's bands and phonon branches are folded into this one's zone, so a gap may be direct, or a state or mode lie at Γ, only by that folding.", "The onsets share the error of HSE06's gap. In our tests on 35 oxides of early transition metals to which it gave over 4 eV, HSE06's gap was always wider than the measured one, mostly an edge of absorption, by 1.0 eV on average.", "Coordinates of k are in the reciprocal axes of the conventional cell.", "The remaining notes are on the crystal's structure and ground state.", "In a wide-gap oxide of Ti, V, Nb, Ta, Mo or W, the gap in r²SCAN is typically 0 to 15% below the measured edge of absorption, by our tests."], "values": {"refractive_index_at_long_wavelengths": 1.88, "electronic_permittivity": 3.53, "refractive_index_at_589_nm": 1.92, "refractive_index_at_589_nm_by_polarisation": {"at 40° from b": 1.86, "at 17° from a": 1.89, "at 26° from c": 2.0}, "birefringence_at_long_wavelengths": 0.117, "birefringence_at_589_nm": 0.132, "abbe_number": 33, "onset_of_direct_absorption_at_1_per_μm_eV": 5.09, "onset_above_band_gap_eV": 0.14, "onset_of_direct_absorption_at_10_per_μm_eV": 5.27, "direct_absorption_at_589_nm_per_μm": 0, "efficiency_of_an_ideal_solar_cell_0.5_μm_thick_by_direct_absorption_percent": 0.0}, "structure": {"cell": {"a": 5.46, "b": 5.493, "c": 13.005, "alpha": 92.21, "beta": 92.6, "gamma": 105.9}, "sites": [["Ca", "2i", 0.0366, 0.7052, 0.3649], ["Ca", "2i", 0.4607, 0.8037, 0.1268], ["Ti", "1a", 0, 0, 0], ["Ti", "2i", 0.247, 0.2538, 0.2472], ["Sn", "1h", 0.5, 0.5, 0.5], ["Si", "2i", 0.1955, 0.5544, 0.8776], ["Si", "2i", 0.3055, 0.9402, 0.6282], ["O", "2i", 0.0811, 0.5077, 0.1875], ["O", "2i", 0.0941, 0.9534, 0.712], ["O", "2i", 0.1953, 0.055, 0.1243], ["O", "2i", 0.2078, 0.33, 0.9547], ["O", "2i", 0.2369, 0.6677, 0.5626], ["O", "2i", 0.2544, 0.8259, 0.9439], ["O", "2i", 0.2846, 0.1578, 0.549], ["O", "2i", 0.291, 0.4467, 0.3695], ["O", "2i", 0.414, 0.546, 0.7965], ["O", "2i", 0.415, 1.0003, 0.3092]], "relaxed_in": "r²SCAN", "starting_structure": "a calculated one from the Materials Project"}, "ground_state": {"method": "r²SCAN", "program": "dft", "energy_above_hull_meV_per_atom": 1, "magnetic_order": "none"}, "notes_on_the_results": {"notes": ["Every transition is moved up by 1.34 eV, which makes the least direct gap 5.03 eV, as in HSE06. The band gap in HSE06 is 4.95 eV, and without phonons nothing is absorbed between the two.", "The transition across r²SCAN's least direct gap, at the zone-boundary point k = (0, 0.5, −0.5), is forbidden or nearly so: its Kane energy 2|p|²/m is under 0.01 eV. The first transition at that point whose mean Kane energy is 1 eV or more lies 1.16 eV higher.", "Some polarisation reaches 1 per μm at 5.07 eV, and at 5.15 eV all of them do, a spread of 0.08 eV. The first polarisation lies at 35° from c and the last at 37° from b, 82° apart.", "Up to 12 eV, the mean ε₂, smoothed, has peaks of 4.3 at 5.7 eV and 3.4 at 10.8 eV."]}, "run_times": {"this_property": ["HSE06 single point with band energies (32 atoms, 18 k-points, bands at 10 k-points): 38 s on 16 vCPUs (AMD EPYC).", "r²SCAN single point with independent-particle optics, 2 runs (32 atoms, 50 k-points): 21 s (1 k-point for the optics, 87 empty bands) and 7.5 min (121 empty bands) on 16 vCPUs (AMD EPYC).", "Together these used 2.3 vCPU-hours."]}}